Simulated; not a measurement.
{"formula": "MgPd14Zn", "space_group": "P4/mmm", "property": "optical response and colour of a metal", "method": {"name": "r²SCAN", "program": "dft", "known_error": "In our tests on 21 metals, its reflectance near 633 nm missed the measured one by 4 percentage points in the median, but by 19 to 28 in copper, TiN and AuAl₂, and in an earlier test by 38 in VN."}, "notes": ["The spectrum is that of independent particles, without local fields or spin–orbit coupling. The free electrons' damping isn't calculated, but taken as 0.1 eV. The transitions between bands are smeared by 0.1 eV, and their lifetimes, which would smooth peaks and dips, are left out.", "A reflectance is a flat surface's at normal incidence, and the colour is that of its mirror reflection in daylight. They and ε are means over polarisations. The film is free-standing and has that mean ε, and the sunlight is AM1.5G. The sphere is far smaller than the wavelength, and a value for a range is a mean over photon energy.", "The lowest plasmon is taken as the first energy at which ε₁ rises through zero with an ε₂ under 2, or under 5 if that zero is sharp."], "values": {"unscreened_plasma_energy_of_free_electrons_eV": 5.04, "least_unscreened_plasma_energy_over_polarisations_eV": 4.52, "polarisation_of_plasmon_and_onset": "across c", "lowest_plasmon_eV": null, "interband_onset_eV": null, "reflectance_percent": {"450 nm": 63, "550 nm": 67, "633 nm": 70, "650 nm": 70}, "permittivity_at_633_nm": {"ε1": -14, "ε2": 19}, "interband_ε2": {"0.5 eV": 90, "0.75 eV": 73, "1 eV": 56, "1.25 eV": 36, "1.5 eV": 27, "2 eV": 18, "3 eV": 10, "5 eV": 5.3}, "plasmonic_quality_−ε1/ε2_at_633_nm": 0.74, "colour_CIELAB": {"L*": 86, "a*": 1, "b*": 4, "C*": 4}, "sunlight_absorbed_by_an_opaque_piece_percent": 28, "daylight_through_a_10_nm_film_percent": 24, "width_of_hyperbolic_range_eV": 0.0, "absorption_of_a_small_sphere_in_water_um2_per_um3": {"400 to 700 nm": 17, "700 to 1350 nm": 3.2}, "mean_interband_ε2_from_800_to_2500_nm": 54}, "structure": {"cell": {"a": 5.515, "c": 7.811}, "sites": [["Mg", "1a", 0, 0, 0], ["Pd", "1b", 0, 0, 0.5], ["Pd", "1d", 0.5, 0.5, 0.5], ["Pd", "2e", 0, 0.5, 0.5], ["Pd", "2f", 0, 0.5, 0], ["Pd", "8r", 0.2512, 0.2512, 0.2459], ["Zn", "1c", 0.5, 0.5, 0]], "relaxed_in": "r²SCAN", "starting_structure": "a calculated one from the Alexandria database"}, "ground_state": {"method": "r²SCAN", "program": "dft", "energy_above_hull_meV_per_atom": 10, "magnetic_order": "none"}, "notes_on_the_results": {"notes": ["The free electrons' plasma energy is 5.04 eV (5.3 across c and 4.5 along c). The plasmon is given for light polarised across c, where the crystal conducts best. That polarisation's ε₁ first rises through zero at 7.36 eV, but with an ε₂ of 2.1 that is too damped to count as a plasmon. With such a loss a zero counts only if its width is under a fifth of its energy, and this one's width is 3.40 eV. That polarisation has no plasmon up to 24 eV.", "For light polarised across c, the ε₂ of the transitions between bands is already over 1 at 0.3 eV, the lowest energy that is looked at, so no onset is given.", "The absorption of a small sphere of it in water has no strong, clear peak between 0.5 and 5 eV, but rises to 98 μm² per μm³ by 5 eV. The sphere's plasmon needs ε₁ near −3.5 and a small ε₂.", "From 7.36 eV to 7.47 eV, ε₁ is negative for one polarisation and positive for another. But to count as hyperbolic it has to be larger in size than ε₂ in both, and no such range is 0.05 eV wide. Within that stretch it comes nearest at 7.41 eV, where ε is 0.07 + 2.0i across c and −0.06 + 2.0i along c."]}, "run_times": {"this_property": ["r²SCAN single point with independent-particle optics (16 atoms, 256 k-points, 282 bands, k·p interpolation between the k-points): 7.8 min on 4 vCPUs (Intel Xeon)."]}}